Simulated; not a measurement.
{"formula": "Pt2Ge3", "space_group": "R-3c", "property": "orbital make-up of the electronic states", "method": {"name": "r²SCAN, with Löwdin's projections of the states", "program": "our DFT code", "known_error": "In our tests on 61 crystals, our DFT code and VASP agreed within 0.05 eV on a centre and 1 point on a share nine times in ten, but another choice of orbitals often changes a share by 10 to 60% of itself, and typically moves a centre by 0.1 eV, or by 0.3 for an early metal's d and 0.7 for a metal's p."}, "notes": ["Our DFT code projects the states on free atoms' orbitals, made orthogonal by Löwdin's method, and our own script averages over energy, so counts and shares are approximate.", "A shell's centre is the mean energy of the middle 80% of its filled states, over all its element's atoms, and its marks are the means around their 10% and 90% points. Its count includes its share of the bonds, so a formally empty shell has one too.", "Energies are from the Fermi level, and states are counted down to −12 eV, or −17 for Ge 4s and Ge 4p. A shell may have gaps between its marks, so its centre is a mean and needn't be a level. Weight in a distant band can pull a mark far out, and the centre too.", "Densities of states are of both spins, and are converged to about 5%, except beside narrow peaks and in dips. Those at the Fermi level are averaged over about 0.1 eV, so beside a steep edge they take in its tail.", "The rest of the states lies in shells that aren't named, such as most elements' outer s, or in no orbital, as between the atoms. Most metals' empty p shells aren't projected on, so their neighbours' counts and shares take in part of that weight.", "These states are calculated without spin–orbit coupling, which would split Pt 5d."], "caution": "The crystal's structure or ground state is in some doubt; see the notes after the results.", "structure": {"cell": {"a": 6.429, "c": 15.79}, "sites": [["Pt", "12c", 0, 0, 0.161], ["Ge", "18e", 0.338, 0, 0.25]], "relaxed_in": "r²SCAN", "starting_structure": "a calculated one from the Alexandria database"}, "values": {"filled_shells": {"Pt 5d": {"electrons_per_atom": 8.9, "centre_eV": -4.29, "lower_mark_eV": -6.5, "upper_mark_eV": -2.5}, "Ge 4s": {"electrons_per_atom": 1.6, "centre_eV": -8.68, "lower_mark_eV": -10.9, "upper_mark_eV": -2.8}, "Ge 4p": {"electrons_per_atom": 2.5, "centre_eV": -3.65, "lower_mark_eV": -7.4, "upper_mark_eV": -0.6}}, "states_at_the_fermi_level_per_eV_per_atom": 0.26, "mean_states_per_eV_per_atom_in_ranges_from_the_fermi_level": {"−1.5 to 0 eV": 0.42, "−0.3 to 0 eV": 0.33, "0 to 0.3 eV": 0.33, "0 to 1.5 eV": 0.37}, "shares_at_the_fermi_level_percent": {"Ge 4p": 62, "Pt 5d": 25, "Ge 4s": 8, "the rest": 5}, "states_at_the_fermi_level_per_eV_per_atom_of_its_element": {"Pt 5d": 0.16, "Ge 4s": 0.034, "Ge 4p": 0.27}}, "ground_state": {"method": "r²SCAN", "program": "our DFT code", "energy_above_hull_meV_per_atom": 97, "magnetic_order": "none"}, "notes_on_the_results": {"notes": ["Within 1.5 eV of the Fermi level the density of states, per eV and atom and averaged over about 0.1 eV, is highest (0.51) at −0.35 eV. Within 1.5 eV of the Fermi level it is lowest (0.22) at −0.05 eV.", "The remaining notes are on the crystal's structure and ground state.", "The crystal lies 97 meV per atom above another structure of this formula, one from the Materials Project in space group Pnma."]}, "run_times": {"this_property": ["Our DFT code, r²SCAN single point with density of states (10 atoms, 7×7×7 k-mesh, 13×13×13 k-mesh for the density of states): 27 s on 16 vCPUs (Intel Xeon)."]}}